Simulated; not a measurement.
{"formula": "C2H8N4O4S2", "space_group": "P-1", "property": "effective masses", "method": {"name": "r²SCAN+rVV10 without spin–orbit coupling or phonons, as the bare bands' conductivity masses, averaged over each edge's carriers at 300 K", "program": "The DFT code and BoltzTraP2 26.3.1"}, "notes": ["A carrier's mass is the harmonic mean over directions.", "The distance to the next band is the least at one k-point, among the states within 0.1 eV of the edge.", "Coordinates of k are in the reciprocal axes of the conventional cell.", "The remaining notes are on the crystal's structure and ground state.", "In a crystal of molecules, the gap in r²SCAN+rVV10 was typically 35 to 45% narrower than by G₀W₀ in our tests."], "caution": "Some of these results are doubtful; see the notes after them.", "structure": {"cell": {"a": 7.816, "b": 8.028, "c": 7.806, "alpha": 59.75, "beta": 66.17, "gamma": 88}, "sites": [["C", "2i", 0.0163, 0.0531, 0.2343], ["C", "2i", 0.2862, 0.2326, 0.2129], ["H", "2i", 0.0313, 0.7971, 0.2384], ["H", "2i", 0.0296, 0.3057, 0.2337], ["H", "2i", 0.2214, 0.8266, 0.7527], ["H", "2i", 0.2304, 0.0508, 0.7385], ["H", "2i", 0.2336, 0.9113, 0.2187], ["H", "2i", 0.2192, 0.4632, 0.2556], ["H", "2i", 0.4436, 0.4098, 0.232], ["H", "2i", 0.4652, 0.669, 0.345], ["O", "2i", 0.0314, 0.458, 0.7437], ["O", "2i", 0.3059, 0.5909, 0.7462], ["O", "2i", 0.3029, 0.3003, 0.7225], ["O", "2i", 0.3237, 0.6219, 0.4105], ["N", "2i", 0.0965, 0.9058, 0.2361], ["N", "2i", 0.1058, 0.2014, 0.2273], ["N", "2i", 0.1568, 0.9382, 0.7546], ["N", "2i", 0.3156, 0.3782, 0.2391], ["S", "2i", 0.2374, 0.4866, 0.6708], ["S", "2i", 0.4545, 0.1057, 0.1659]], "relaxed_in": "r²SCAN+rVV10", "starting_structure": "a measured one from the Crystallography Open Database"}, "values": {"electron_mass_mₑ": 1.9, "electron_masses_by_direction_mₑ": {"at 8° from a": 1.1, "at 19° from the normal to the ab plane": 2.3, "at 16° from the normal to the ac plane": 5.7}, "electron_density_of_states_mass_mₑ": 2.3, "effective_density_of_conduction_states_at_300_K_per_cm3": 8.6e+19, "conduction_bottom_at": "zone-boundary point k = (0.5, 0.5, 0.5)", "distance_to_the_next_conduction_band_eV": 0.42, "hole_mass_mₑ": 5.0, "hole_masses_by_direction_mₑ": {"at 12° from [011]": 3.4, "at 23° from [1−10]": 4.5, "at 24° from the normal to the ab plane": 12}, "hole_density_of_states_mass_mₑ": 4.6, "effective_density_of_valence_states_at_300_K_per_cm3": 2.5e+20, "valence_top_at": "Γ", "distance_to_the_next_valence_band_eV": 0.24}, "ground_state": {"method": "r²SCAN+rVV10", "program": "dft", "energy_above_hull_meV_per_atom": 68, "magnetic_order": "none"}, "notes_on_the_results": {"notes": ["The remaining notes are on the crystal's structure and ground state.", "Its volume ends 6% smaller than in the measured structure from which it began. The calculation leaves out thermal and zero-point expansion."], "on_the_method": {"known_error": "We have no test on crystals of molecules or on bands as narrow as its holes', whose masses depend strongly on the functional, and whose real carriers often hop as small polarons."}}, "run_times": {"this_property": ["r²SCAN+rVV10 single point with band energies, 5 runs (40 atoms, 3×3×3 k-mesh): from 14 s (bands at 76 k-points) to 29 s (bands at 320 k-points) on 16 vCPUs (AMD EPYC), summing to 1.7 min.", "BoltzTraP2, band interpolation and Boltzmann transport (40 atoms, 5 bands, 608 irreducible k-points): 10 s on 4 vCPUs (AMD EPYC).", "Together these used 28 vCPU-minutes."]}}